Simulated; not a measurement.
{"formula": "Zr5RuRh4", "space_group": "P4/mmm", "property": "plasma frequency and Fermi velocity", "method": {"name": "r²SCAN", "program": "The DFT code and BoltzTraP2 26.3.1", "known_error": "In our tests on 28 metals, its plasma frequencies missed the measured ones by 13% in the median and were mostly too high, most of all in the magnets Fe and FeSn, at 1.7 and 2.6 times the measured."}, "notes": ["BoltzTraP2 interpolated the bands from 1965 irreducible k-points. The sums over the Fermi surface are at 300 K, without spin–orbit coupling. The plasma frequency is Drude's, unscreened. All electrons are taken to have one mean free path λ, which isn't calculated. Correlations that make electrons heavier are left out."], "structure": {"cell": {"a": 3.254, "c": 16.61}, "sites": [["Zr", "1a", 0, 0, 0], ["Zr", "2g", 0, 0, 0.2006], ["Zr", "2g", 0, 0, 0.4013], ["Ru", "1d", 0.5, 0.5, 0.5], ["Rh", "2h", 0.5, 0.5, 0.1012], ["Rh", "2h", 0.5, 0.5, 0.3017]], "relaxed_in": "r²SCAN", "starting_structure": "a calculated one from the Alexandria database"}, "values": {"plasma_frequency_eV": 5.4, "rms_fermi_velocity_1e5_m_per_s": 4.83, "resistivity_times_mean_free_path_1e-16_ohm_m2": 8.6, "lowest_plasma_frequency_eV": 5.2, "highest_plasma_frequency_eV": 5.5, "resistivity_times_mean_free_path_along_best_axis_1e-16_ohm_m2": 8.28, "resistivity_times_mean_free_path_along_worst_axis_1e-16_ohm_m2": 9.33}, "ground_state": {"method": "r²SCAN", "program": "dft", "energy_above_hull_meV_per_atom": 62, "magnetic_order": "none"}, "notes_on_the_results": {"notes": ["The plasma frequency is 5.50 eV in the ab plane and 5.20 along c, with a root mean square of 5.40. On their own k-mesh, these sums have 0.84 states per eV and atom at the Fermi level.", "The resistivity times λ is 8.28 × 10⁻¹⁶ Ω m² in the ab plane and 9.33 along c, with a harmonic mean of 8.60."]}, "run_times": {"this_property": ["r²SCAN single point with band energies (10 atoms, 288 k-points, bands at 56 k-points): 38 s on 4 vCPUs (Intel Xeon).", "r²SCAN single point with band energies, 9 runs (10 atoms, 288 k-points): from 8 s (bands at 128 k-points) to 30 s (bands at 768 k-points) on 16 vCPUs (AMD EPYC), summing to 2.9 min.", "BoltzTraP2, band interpolation and Boltzmann transport, 5 runs (10 atoms): from 6 s (9 bands, 56 irreducible k-points) to 29 s (10 bands, 1,965 irreducible k-points) on 4 vCPUs (Intel Xeon), summing to 57 s.", "Together these used 52 vCPU-minutes."]}}